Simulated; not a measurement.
{"formula": "K2Te", "space_group": "Fm-3m", "property": "the band gap in LAK, TASK, mTASK or HLE17, semilocal stand-ins for a hybrid", "method": {"name": "a meta-GGA made for gaps, starting from the crystal as relaxed in r²SCAN+rVV10", "program": "VASP 6.6.1", "settings": {"functional": "LAK"}, "run_in": "LAK", "in_general": "Each meta-GGA is self-consistent on the ground state's structure and magnetic order, without spin–orbit coupling. In our tests against measured gaps, mean errors for s–p semiconductors and wide-gap insulators were: TASK +0.1 and −0.5 eV, mTASK +0.4 and +0.5, LAK −0.2 and −2.4, HLE17 −0.3 and −1.7, and r²SCAN −0.6 and −2.5. All were low for oxides with empty d shells, and TASK averaged −0.7 in oxides and fluorides. VASP gives the levels, and our own scripts find the band edges. Any check in GPAW calls Libxc through a wrapper of our own for LAK and HLE17, and makes some of its PAW files afresh."}, "structure": {"cell": {"a": 8.12}, "sites": [["K", "8c", 0.25, 0.25, 0.25], ["Te", "4a", 0, 0, 0]], "relaxed_in": "r²SCAN+rVV10", "starting_structure": "a measured one from the Crystallography Open Database"}, "values": {"band_gap_in_LAK_in_eV": 2.57, "excess_of_the_least_direct_gap_over_the_band_gap_in_LAK_in_eV": 0.06}, "notes_on_the_results": {"notes": ["Band gap in LAK, by VASP, on the structure that r²SCAN+rVV10 gave: 2.57 eV, indirect, from L to Γ. The least direct gap is 2.63 eV, at Γ.", "Band gap in r²SCAN+rVV10 itself, by our DFT code in the ground state: 2.54 eV, indirect, from L to Γ."]}, "run_times": {"this_calculation": ["VASP, LAK ground state and band-edge search (3 atoms, 4×4×4 k-mesh): 41 s on 16 vCPUs (AMD EPYC)."]}}